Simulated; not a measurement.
{"formula": "Ba5Sn4", "space_group": "C2/m", "property": "optical response and colour of a metal", "method": {"name": "r²SCAN", "program": "dft", "known_error": "In our tests on 21 metals, its reflectance near 633 nm missed the measured one by 4 percentage points in the median, but by 19 to 28 in copper, TiN and AuAl₂, and in an earlier test by 38 in VN."}, "notes": ["The spectrum is that of independent particles, without local fields or spin–orbit coupling. The free electrons' damping isn't calculated, but taken as 0.1 eV. The transitions between bands are smeared by 0.1 eV, and their lifetimes, which would smooth peaks and dips, are left out.", "A reflectance is a flat surface's at normal incidence, and the colour is that of its mirror reflection in daylight. They and ε are means over polarisations. The film is free-standing and has that mean ε, and the sunlight is AM1.5G. The sphere is far smaller than the wavelength, and a value for a range is a mean over photon energy."], "structure": {"cell": {"a": 12.44, "b": 5.437, "c": 11.889, "beta": 112.76}, "sites": [["Ba", "2a", 0, 0, 0], ["Ba", "4i", 0.0963, 0, 0.3964], ["Ba", "4i", 0.2439, 0, 0.8242], ["Sn", "4i", 0.3882, 0, 0.3881], ["Sn", "4i", 0.4473, 0, 0.1686]], "relaxed_in": "r²SCAN", "starting_structure": "a calculated one from the Alexandria database"}, "values": {"unscreened_plasma_energy_of_free_electrons_eV": null, "polarisation_of_plasmon_and_onset": "none, as they are those of the mean ε", "lowest_plasmon_eV": null, "interband_onset_eV": null, "reflectance_percent": {"450 nm": 44, "550 nm": 43, "633 nm": 43, "650 nm": 43}, "permittivity_at_633_nm": {"ε1": 6.1, "ε2": 14}, "interband_ε2": {"0.5 eV": 9.7, "0.75 eV": 6.3, "1 eV": 11, "1.25 eV": 13, "1.5 eV": 15, "2 eV": 13, "3 eV": 11, "5 eV": 5.5}, "colour_CIELAB": {"L*": 72, "a*": -1, "b*": -1, "C*": 1}, "sunlight_absorbed_by_an_opaque_piece_percent": 57, "daylight_through_a_10_nm_film_percent": 32, "width_of_hyperbolic_range_eV": 0.0, "absorption_of_a_small_sphere_in_water_um2_per_um3": {"400 to 700 nm": 16, "700 to 1350 nm": 4.0}, "mean_interband_ε2_from_800_to_2500_nm": 11}, "ground_state": {"method": "r²SCAN", "program": "dft", "energy_above_hull_meV_per_atom": 27, "magnetic_order": "none"}, "notes_on_the_results": {"notes": ["In this method it is a semimetal, whose few free carriers depend on how the Fermi level is smeared. Their plasma energy comes out about 0.9 eV (1.1 along b, 0.9 perpendicular to the ab plane and 0.7 along a), which is too rough to count as a value, and the plasmon gets none either.", "Up to 8 eV, the mean ε₂ of the transitions between bands has a local peak of 17 at 1.7 eV. It is already over 1 at 0.3 eV, the lowest energy that is looked at, so no onset is given.", "At 633 nm, depending on the polarisation, the reflectance runs from 38 to 48%, a contrast of 10 points.", "The absorption of a small sphere of it in water has no strong, clear peak between 0.5 and 5 eV, but rises to 96 μm² per μm³ by 5 eV. The sphere's plasmon needs ε₁ near −3.5 and a small ε₂.", "From 2.59 eV to 4.16 eV, ε₁ is negative for one polarisation and positive for another, and that is the widest of several such stretches. But to count as hyperbolic it has to be larger in size than ε₂ in both, and no such range is 0.05 eV wide. Within that stretch it comes nearest at 2.92 eV, where ε is −2.6 + 12i perpendicular to the bc plane and 3.7 + 10i along b."]}, "run_times": {"this_property": ["r²SCAN single point with independent-particle optics (9 atoms, 192 k-points, 176 bands, k·p interpolation between the k-points): 69 s on 16 vCPUs (AMD EPYC)."]}}